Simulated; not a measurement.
{"formula": "Rb2LiGdF6", "space_group": "Fm-3m", "property": "refractive index and optical absorption", "method": {"name": "r²SCAN by independent particles, moved to HSE06's gap, without excitons, local fields, phonons or spin–orbit coupling", "program": "dft", "known_error": "We have no test on magnets, and in our tests on 54 other crystals with direct gaps over 1.2 eV, it missed the refractive index measured below the gap by 3% on average."}, "notes": ["In a magnet one shift for all transitions is crude, and those within an ion's own shell, which colour many such crystals, are missing. r²SCAN misplaces the f levels of Gd, so the transitions from or to them are unreliable.", "The onsets rest on HSE06's gap, which is too narrow in such halides, and leave out excitons, which lower a real edge and so take back part of that error. In our tests on five, that gap lay from 1.5 eV under the measured edge of absorption to 0.3 above it.", "The remaining notes are on the crystal's structure and ground state.", "The gap of a halide in r²SCAN is typically 25 to 35% too narrow, by our tests.", "r²SCAN can choose the wrong magnetic order, or give one to a crystal that really has none."], "caution": "The crystal's structure or ground state is in some doubt; see the notes after the results.", "values": {"refractive_index_at_long_wavelengths": 1.47, "electronic_permittivity": 2.17, "refractive_index_at_589_nm": 1.48, "abbe_number": 100, "onset_of_direct_absorption_at_1_per_μm_eV": 9.04, "onset_above_band_gap_eV": 0.15, "onset_of_direct_absorption_at_10_per_μm_eV": 9.85, "direct_absorption_at_589_nm_per_μm": 0, "efficiency_of_an_ideal_solar_cell_0.5_μm_thick_by_direct_absorption_percent": 0.0}, "structure": {"cell": {"a": 8.593}, "sites": [["Rb", "8c", 0.25, 0.25, 0.25], ["Li", "4a", 0, 0, 0], ["Gd", "4b", 0.5, 0.5, 0.5], ["F", "24e", 0.243, 0, 0]], "relaxed_in": "r²SCAN", "starting_structure": "a guess, made by putting other elements into another crystal's structure, and relaxing or resizing it with learned potentials"}, "ground_state": {"method": "r²SCAN", "program": "dft", "energy_above_hull_meV_per_atom": 47, "magnetic_order": "ferromagnetic", "kind_of_order_is_decided_in_this_method": false}, "notes_on_the_results": {"notes": ["Every transition is moved up by 1.96 eV, which makes the least direct gap 8.90 eV, as in HSE06. That is also its band gap, to within 0.02 eV.", "The transition across r²SCAN's least direct gap, at Γ, is forbidden or nearly so: its Kane energy 2|p|²/m is under 0.01 eV. The first transition at that point whose mean Kane energy is 1 eV or more lies 0.20 eV higher.", "Up to 16 eV, the mean ε₂, smoothed by 0.1 eV, has peaks of 1.9 at 10.4 eV, 2.0 at 12.0 eV and 2.9 at 13.5 eV.", "The remaining notes are on the crystal's structure and ground state.", "The magnetic order is undecided, since the lowest states are too close to rank with confidence."]}, "run_times": {"this_property": ["HSE06 single point with band energies (10 atoms, 3×3×3 k-mesh, bands at 4 k-points, spin-polarised): 10 s on 16 vCPUs (Intel Xeon).", "r²SCAN single point with independent-particle optics (10 atoms, 6×6×6 k-mesh, 94 bands, k·p interpolation between the k-points, spin-polarised): 40 s on 4 vCPUs (Intel Xeon).", "r²SCAN single point with independent-particle optics (10 atoms, 6×6×6 k-mesh, 1 k-point for the optics, 37 empty bands, spin-polarised): 29 s on 4 vCPUs (Intel Xeon).", "Together these used 7.3 vCPU-minutes."]}}